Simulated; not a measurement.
{"subject": "Segregation of Bi to the coincidence interface of Mo(001) with TiN(001)", "series": ["Guests at the coincidence interface of Mo(001) with TiN(001), in which the guest changes", "Bi at the interfaces of Mo (bcc), in which the other material or the faces that meet changes"], "method": "Plane-wave PAW r²SCAN in our DFT code, at a cutoff of 510 eV, with no spin–orbit coupling, zero-point energy or entropy. The periodic cell has 146 sites and one guest for every 0.79 nm² of the interface, 8.9 Å from its images. Its size is fixed, and its second interface, whose atoms are held, is 15.0 Å away across the Mo. The learned potential PET-MAD proposed forms at the interface from 28 starts. r²SCAN relaxed 5 of those forms, mostly the likeliest to be lowest. The perfect crystal, in a cell of 128 sites, was searched likewise. The starts had the guest both on sites and in holes, and an atom that it replaces goes to the perfect crystal. The interface has more symmetry than the whole cell, so some of the forms that were relaxed may be near copies. Only the lowest of any that match is listed. A guest beside a vacancy wasn't tried, and a large one may lie lower there. Nor was it tried on the sites of the TiN or inside that, where it may lie lower. Relaxations ran to 0.015 eV/Å, looser than the program's default, on 5 k-points with a Gaussian smearing of 0.25 eV. Each energy is a single point on 33 k-points, at a smearing of 0.15 eV, with a search for lower electronic states, extrapolated to no smearing. In those the program solves a few k-points and interpolates to the rest, which isn't its default, and the search's trials take a coarser mesh. The other cells' meshes are about as dense. The other methods are such single points on r²SCAN's lowest structures, scaled to their own volume of Mo: PBEsol (480 eV, lengths × 0.9932) and RPBE (480 eV, lengths × 1.008). Neighbours are an element's atoms up to 1.25 times as far as its nearest. A segregation energy is a form's energy less that of the guest's lowest form in the perfect crystal, so a negative one means that the interface binds it. Whether the guest would dissolve or precipitate isn't tested.", "known_errors": "In our tests on 6 cases at interfaces, twice the area moved the lowest segregation energy by 0.04 eV on average (8% of the mean size, and at most 0.11 eV), and the change in the work of separation by 0.07 eV on average (8% of the mean size, and at most 0.18 eV). Harder searches on other potentials found a form over 0.05 eV lower, in the bulk or at the interface, in none of 20 random cases, and on the faces in 4 of 20. None of those tests had a compound wire or SiO2. ", "lab_check": "Too few measurements could be compared to pass or fail our segregation energies at interfaces. Against the only one, a loosely measured enthalpy at Al's interface with Al₂O₃, r²SCAN bound the guest too weakly, by 57% of the measured size.", "clean_interface": {"method": "r²SCAN", "surface_cells_of_wire_and_partner": [8, 9], "angle_between_their_shortest_lattice_vectors_deg": 45.0, "wire_strain_percent": 0, "partner_principal_strains_percent": [-0.7, -0.7], "wire_thickness_A": 15.0, "partner_thickness_A": 8.7, "wire_atoms_in_a_full_layer": 8, "wire_atoms_added_at_the_interface": 2, "wires_outer_layers": [{"atoms": 10, "spacing_from_the_partners_first_layer_A": 2.23}], "pairs_across_the_interface": {"Mo-N": {"shortest_A": 2.03, "within_2.7_A": {"pairs_per_nm2": 11.3, "mean_A": 2.19}}, "Mo-Ti": {"shortest_A": 2.56, "within_3.77_A": {"pairs_per_nm2": 46.6, "mean_A": 3.04}}}, "work_of_separation_J_m2": 2.38, "parted_face": "The faces keep the interface's own arrangement or number of atoms, so they aren't both perfect.", "work_of_adhesion_against_a_perfect_face_J_m2": 2.26, "work_of_parting_one_layer_within_the_wire_J_m2": 4.89, "found_by": "learned potentials' searches over translations and the number of the wire's atoms, with the lowest forms relaxed in r²SCAN. The orientation and termination were chosen, and the interface was kept sharp."}, "in_the_perfect_crystal": [{"form": "in place of Mo", "r²SCAN": {"site_without_the_guest": {"neighbours": "14 Mo at a mean 2.91 Å", "Voronoi_volume_A3": 15.6}, "guest_to_neighbours_A": {"Mo": [2.82, 2.82, 2.82, 2.82, 2.82, 2.82, 2.82, 2.82, 3.16, 3.16, 3.16, 3.16, 3.16, 3.16]}, "guest_Voronoi_volume_A3": 16.9, "largest_move_of_the_host_A": 0.09, "guest_Bader_charge_e": -0.39}}], "at_the_interface": [{"form": "in place of Mo, 1.8 Å from the plane", "r²SCAN": {"site_without_the_guest": {"neighbours": "1 Ti at a mean 2.56 Å, 9 Mo at a mean 2.73 Å and 4 N at a mean 3.54 Å", "Voronoi_volume_A3": 15.3}, "guest_off_that_site_A": 0.38, "guest_to_neighbours_A": {"Ti": [2.77], "Mo": [2.85, 2.86, 2.86, 2.87, 3.06, 3.06, 3.06, 3.06, 3.11], "N": [3.33, 3.33, 3.33, 3.33]}, "guest_Voronoi_volume_A3": 19.8, "largest_move_of_the_host_A": 0.59, "guest_Bader_charge_e": -0.45, "segregation_energy_eV": -2.11}}, {"form": "in place of Mo, 1.2 Å from the plane", "r²SCAN": {"site_without_the_guest": {"neighbours": "1 N at a mean 2.32 Å, 7 Mo at a mean 2.81 Å and 4 Ti at a mean 3.15 Å", "Voronoi_volume_A3": 16.3}, "guest_off_that_site_A": 0.37, "guest_to_neighbours_A": {"Mo": [2.72, 2.72, 2.76, 2.76, 2.94, 2.94, 3.01, 3.16, 3.38], "Ti": [2.86, 3.5, 3.5], "N": [2.87, 3.58]}, "guest_Voronoi_volume_A3": 18.2, "largest_move_of_the_host_A": 0.22, "guest_Bader_charge_e": -0.41, "segregation_energy_eV": -1.44}}, {"form": "in place of Mo, 1.2 Å from the plane", "r²SCAN": {"site_without_the_guest": {"neighbours": "1 N at a mean 2.30 Å, 7 Mo at a mean 2.82 Å and 4 Ti at a mean 3.15 Å", "Voronoi_volume_A3": 16.3}, "guest_off_that_site_A": 0.38, "guest_to_neighbours_A": {"Mo": [2.72, 2.72, 2.76, 2.76, 2.94, 2.94, 3.02, 3.15, 3.38], "N": [2.86], "Ti": [2.86, 3.49, 3.51]}, "guest_Voronoi_volume_A3": 18.2, "largest_move_of_the_host_A": 0.22, "guest_Bader_charge_e": -0.41, "segregation_energy_eV": -1.42}}, {"form": "in place of Mo, 1.3 Å from the plane (the roomiest site)", "r²SCAN": {"site_without_the_guest": {"neighbours": "1 N at a mean 2.35 Å, 9 Mo at a mean 3.00 Å and 4 Ti at a mean 3.19 Å", "Voronoi_volume_A3": 17.7}, "guest_to_neighbours_A": {"N": [2.65], "Mo": [2.85, 2.85, 2.86, 2.86, 3.21, 3.22, 3.22, 3.23, 3.31], "Ti": [3.26, 3.26, 3.28, 3.28]}, "guest_Voronoi_volume_A3": 19.7, "largest_move_of_the_host_A": 0.22, "guest_Bader_charge_e": -0.05, "segregation_energy_eV": -0.82}}, {"form": "in place of Mo, 0.8 Å from the plane (the tightest site)", "r²SCAN": {"site_without_the_guest": {"neighbours": "1 N at a mean 2.03 Å and 4 Mo at a mean 2.58 Å", "Voronoi_volume_A3": 15.1}, "guest_off_that_site_A": 0.32, "guest_to_neighbours_A": {"N": [2.51], "Mo": [2.57, 2.67, 2.87, 2.87, 3.13, 3.14], "Ti": [2.99, 3.0, 3.27, 3.27]}, "guest_Voronoi_volume_A3": 18.3, "largest_move_of_the_host_A": 0.34, "guest_Bader_charge_e": -0.38, "segregation_energy_eV": -0.14}}], "lowest_form": {"segregation_energy_eV": {"r²SCAN": -2.11, "PBEsol": -1.73, "RPBE": -1.99}, "agreement": "The methods agree on the sign. In r²SCAN, PBEsol and RPBE the interface binds the guest. They span 0.38 eV, or 18% of the largest.", "second_code": "On the same structures and the relaxations' k-points, VASP's r²SCAN differs from our DFT code's by -0.010 eV, or 0.5% of the value."}, "structure": {"about": "The lowest form at the interface, relaxed in r²SCAN, in Å, from the guest outwards. The interface is normal to z.", "cell": [[6.301, 6.301, 0.0], [-6.301, 6.301, 0.0], [-0.391, -0.391, 23.641]], "atoms": "Bi 0.00 0.00 0.00; Ti -0.04 -0.03 2.77; Mo 1.64 1.65 -1.64; Mo 1.63 -1.68 -1.64; Mo -1.68 1.64 -1.64; Mo -1.68 -1.67 -1.63; Mo -3.06 -0.02 -0.06; Mo -0.03 -3.06 -0.06; Mo 3.06 -0.03 -0.11; Mo -0.03 3.06 -0.11; Mo -0.02 -0.02 -3.11; N -0.03 -2.11 2.57; N -2.12 -0.03 2.57; N 2.05 -0.03 2.63; N -0.04 2.05 2.63; Ti 1.99 2.00 2.64; Ti 2.00 -2.06 2.64; Ti -2.06 2.01 2.64; Ti -2.06 -2.06 2.63; Mo 3.12 -0.02 -3.20; Mo -0.02 3.12 -3.19; Mo -0.02 -3.15 -3.18; Mo -3.16 -0.02 -3.18; Mo 4.02 2.21 0.65; Mo 2.20 4.03 0.65; Mo 4.02 -2.27 0.66; Mo 2.21 -4.09 0.65; N -0.03 -0.02 4.76; Ti 4.17 -0.03 2.56; Ti -0.04 4.18 2.56; Ti -0.03 -4.24 2.58; Ti -4.25 -0.03 2.58; Ti -0.03 -2.15 4.74; Ti -2.15 -0.02 4.73; Ti 2.09 -0.03 4.76; Ti -0.03 2.09 4.76; Mo 1.55 1.56 -4.75; Mo 1.55 -1.59 -4.75; Mo -1.60 1.56 -4.75; Mo -1.60 -1.59 -4.76; Mo 4.78 -1.52 -1.71; Mo 4.79 1.49 -1.71; Mo 1.48 4.80 -1.71; Mo 1.48 -4.82 -1.70; N 4.17 -2.12 2.67; N 2.06 -4.23 2.66; N -2.13 -4.23 2.65; N -4.24 -2.13 2.65; Mo 3.13 3.14 -3.18; Mo 3.13 -3.17 -3.18; N 2.07 2.08 4.72; N 2.07 -2.13 4.71; N -2.14 -2.13 4.68; N -2.13 2.08 4.71; Mo -0.03 -0.02 -6.26; N 4.17 -0.03 4.71; Mo 6.29 -0.01 0.21; N -0.03 4.18 4.71; N -0.04 -4.23 4.70; N -4.24 -0.03 4.70; Ti 4.17 -2.12 4.69; Ti 2.06 -4.23 4.69; Ti -2.13 -4.24 4.67; Ti -4.24 -2.12 4.67; Ti -0.05 -0.04 6.80; N -0.04 -6.33 2.51; Mo 4.70 -1.60 -4.76; Mo 4.70 1.56 -4.77; Mo 1.56 4.70 -4.77; Mo 1.56 -4.74 -4.77; Mo 3.12 -0.02 -6.31; Mo -0.02 3.12 -6.31; Mo -0.02 -3.16 -6.31; Mo -3.17 -0.02 -6.31; Mo 6.28 -0.01 -3.23; N 2.08 -0.03 6.84; N -0.03 2.08 6.84; N -0.03 -2.13 6.84; N -2.14 -0.02 6.84; Ti 2.10 2.10 6.84; Ti -2.15 -2.14 6.83; Ti 2.10 -2.13 6.85; Ti -2.14 2.11 6.85; Mo 3.13 3.13 -6.29; Mo 3.12 -3.17 -6.29; Ti -0.04 -6.33 4.74; Ti -0.05 -4.21 6.83; Ti -4.22 -0.04 6.83; Ti 4.18 -0.04 6.89; Ti -0.05 4.18 6.89; Mo 1.55 1.55 -7.89; Mo 1.54 -1.60 -7.90; Mo -1.60 1.55 -7.90; Mo -1.60 -1.60 -7.92; N 2.07 -4.23 6.81; N 4.18 -2.12 6.86; N -2.13 -4.24 6.84; N -4.25 -2.12 6.84; Mo 6.28 -0.02 -6.30; N -0.05 -0.04 8.98; Ti 2.01 0.02 8.88; Ti 0.02 2.02 8.88; Ti -0.01 -2.11 8.89; Ti -2.12 0.00 8.89; N -2.12 -2.11 8.78; Mo 4.70 -1.60 -7.85; N -0.03 -6.33 6.81; Mo 4.70 1.56 -7.89; Mo 1.56 4.70 -7.89; Mo 1.55 -4.75 -7.90; Mo -0.04 -0.03 -9.42; N 2.10 2.11 8.96; N 2.09 -2.15 8.98; N -2.16 2.10 8.98; N -0.04 -4.19 8.98; N -4.20 -0.04 8.98; Mo 3.10 -0.01 -9.42; Mo -0.02 3.11 -9.42; Mo -0.03 -3.16 -9.44; Mo -3.17 -0.02 -9.44; N 4.16 -0.05 9.09; N -0.06 4.17 9.09; Ti 2.03 -4.27 8.88; Ti 4.18 -2.11 8.98; Ti -2.12 -4.27 8.98; Ti -4.28 -2.12 8.98; Mo 3.13 3.14 -9.43; Mo 3.11 -3.19 -9.43; Ti 0.04 -6.26 8.85; Mo -0.37 -0.36 11.13; Mo 1.54 1.54 -11.04; Mo 1.52 -1.60 -11.05; Mo -1.60 1.53 -11.05; Mo 6.29 -0.01 -9.41; Mo -1.61 -1.60 -11.10; Mo 2.95 -0.52 11.18; Mo -0.53 2.96 11.18; Mo -0.38 -3.67 11.12; Mo -3.68 -0.37 11.12; Mo 2.62 2.63 11.12; Mo 4.69 -1.61 -10.86; Mo 2.89 -3.41 11.13; Mo 4.70 1.58 -11.01; Mo 1.57 4.70 -11.01; Mo 1.55 -4.75 -11.05; Mo 5.69 -0.60 11.21"}, "run_times": ["relaxations with the learned potential PET-MAD, which propose the guest's sites, 2 runs (128 to 146 atoms): 125 to 163 s each on 16 vCPUs (AMD EPYC, Intel Xeon).", "r²SCAN relaxation in our DFT code, 11 runs (128 to 146 atoms): 151 to 1,442 s each on 8 vCPUs (AMD EPYC, Intel Xeon).", "r²SCAN single point, with a search for lower electronic states, in our DFT code, 2 runs (128 to 146 atoms): 35 to 48 s each on one H200.", "r²SCAN single point, with a search for lower electronic states, in our DFT code, 6 runs (128 to 146 atoms): 393 to 1,257 s each on 16 vCPUs (AMD EPYC, Intel Xeon).", "PBEsol stresses of the perfect crystal, for its lattice, in our DFT code (1 atoms): 5 s on 16 vCPUs (AMD EPYC).", "PBEsol single point, with a search for lower electronic states, in our DFT code, 3 runs (128 to 146 atoms): 269 to 675 s each on 16 vCPUs (AMD EPYC, Intel Xeon).", "RPBE stresses of the perfect crystal, for its lattice, in our DFT code (1 atoms): 4 s on 16 vCPUs (AMD EPYC).", "RPBE single point, with a search for lower electronic states, in our DFT code, 3 runs (128 to 146 atoms): 164 to 579 s each on 16 vCPUs (AMD EPYC, Intel Xeon).", "PBEsol single point, with a search for lower electronic states, in our DFT code (146 atoms): 28 s on one H100.", "RPBE single point, with a search for lower electronic states, in our DFT code (146 atoms): 24 s on one H200."]}